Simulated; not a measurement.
{"formula": "Na4LiVCl8", "space_group": "Cmmm", "property": "refractive index and optical absorption", "method": {"name": "r²SCAN+U by independent particles, moved to HSE06's gap, without excitons, local fields, phonons or spin–orbit coupling", "program": "dft", "known_error": "We have no test on magnets, and in our tests on 54 other crystals with direct gaps over 1.2 eV, it missed the refractive index measured below the gap by 3% on average."}, "notes": ["In a magnet one shift for all transitions is crude, and those within an ion's own shell, which colour many such crystals, are missing.", "The onsets share the error of HSE06's gap. In our tests on 44 magnetic insulators of 3d metals, HSE06 missed the measured gap, mostly an edge of absorption, by 0.7 eV on average, and was usually too wide.", "The remaining notes are on the crystal's structure and ground state.", "In our tests on five chlorides and bromides, the gap in r²SCAN with a U was up to 1.5 eV too narrow.", "r²SCAN+U can choose the wrong magnetic order, or give one to a crystal that really has none."], "caution": "The crystal's structure or ground state is in some doubt; see the notes after the results.", "structure": {"cell": {"a": 7.882, "b": 11.053, "c": 7.697}, "sites": [["Na", "8m", 0.25, 0.25, 0.2434], ["Li", "2a", 0, 0, 0], ["V", "2d", 0, 0, 0.5], ["Cl", "4i", 0, 0.2247, 0], ["Cl", "4j", 0, 0.2226, 0.5], ["Cl", "8o", 0.2133, 0, 0.2796]], "relaxed_in": "r²SCAN+U (U = 1 eV on V)", "starting_structure": "a calculated one, made by putting other elements into a structure from the Materials Project or the Crystallography Open Database and relaxing it with the learned potential PET-OMat"}, "values": {"refractive_index_at_long_wavelengths": 1.63, "electronic_permittivity": 2.66, "refractive_index_at_589_nm": 1.66, "refractive_index_at_589_nm_by_polarisation": {"along a": 1.67, "along b": 1.62, "along c": 1.69}, "birefringence_at_long_wavelengths": 0.054, "birefringence_at_589_nm": 0.067, "abbe_number": 31, "onset_of_direct_absorption_at_1_per_μm_eV": 3.95, "onset_above_band_gap_eV": 0.89, "onset_of_direct_absorption_at_10_per_μm_eV": 4.01, "direct_absorption_at_589_nm_per_μm": 0, "efficiency_of_an_ideal_solar_cell_0.5_μm_thick_by_direct_absorption_percent": 0.1}, "ground_state": {"method": "r²SCAN+U", "program": "dft", "energy_above_hull_meV_per_atom": 3, "magnetic_order": "ferromagnetic", "kind_of_order_is_decided_in_this_method": false}, "notes_on_the_results": {"notes": ["Every transition is moved up by 1.39 eV, which makes the least direct gap 3.06 eV, as in HSE06. That is also its band gap.", "The transition across r²SCAN+U's least direct gap, at Γ, is forbidden or nearly so: its Kane energy 2|p|²/m is under 0.01 eV. No transition at that point up to 3.0 eV higher has a mean Kane energy of 1 eV.", "Direct absorption that is under 1 per μm, but can still matter in a thick piece, begins at the least direct gap of 3.06 eV.", "Some polarisation reaches 1 per μm at 3.93 eV, and at 4.81 eV all of them do, a spread of 0.88 eV. By axis, it is first reached at 4.03 eV along a, 4.81 eV along b and 3.93 eV along c.", "Up to 10 eV, the mean ε₂, smoothed by 0.1 eV, has 5 peaks, of which the lowest in energy and the most prominent are 0.59 at 4.1 eV, 0.67 at 5.3 eV, 2.2 at 7.3 eV and 1.4 at 8.6 eV.", "Sunlight (AM1.5G) offers 1.5 mA/cm² above the band gap of 3.06 eV, of which a film 500 nm thick on a mirror, with no reflection at its front, absorbs 0.0. With only the radiative loss of a perfect absorber with that gap, a film's efficiency would be 0.1%.", "The remaining notes are on the crystal's structure and ground state.", "The magnetic order is undecided, since the lowest states are too close to rank with confidence.", "The gap depends on the order: in r²SCAN+U and on the same k-points, another state, with opposed spins and no net moment, has a gap that is 0.07 eV wider."]}, "run_times": {"this_property": ["HSE06 single point with band energies (14 atoms, 3×3×3 k-mesh, bands at 5 k-points, spin-polarised): 47 s on 16 vCPUs (Intel Xeon).", "r²SCAN+U single point with independent-particle optics (14 atoms, 144 k-points, 36-point k-mesh for the optics, 122 bands, k·p interpolation between the k-points, spin-polarised): 50 s on 16 vCPUs (Intel Xeon).", "r²SCAN+U single point with independent-particle optics (14 atoms, 144 k-points, 1 k-point for the optics, 30 empty bands, spin-polarised): 34 s on 16 vCPUs (Intel Xeon).", "Together these used 35 vCPU-minutes."]}}